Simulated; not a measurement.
{"formula": "InSe", "space_group": "Pnnm", "property": "electronic permittivity and Born charges", "method": {"name": "HSE06 perturbation theory, with the ions held, on the structure from r²SCAN+rVV10", "program": "dft", "known_error": "In our tests of HSE06 on 19 crystals without moments, the electronic permittivity was typically 2% from the measured one, and at worst 35% too low."}, "notes": ["The indices and the reflectance, at normal incidence, hold well below the gap and above the vibrations, and the polarisability is by Clausius and Mossotti's relation. A single permittivity is a mean over directions, and the single index and the reflectance follow from the mean electronic permittivity. The principal indices are listed lowest first, and the birefringence is their spread.", "Tensors have x along a and y in the plane of a and b, and a Born tensor is that of the atom at its site's listed position, with a row for each direction of the field.", "The structure's stability wasn't tested in HSE06."], "caution": "Some of these results are doubtful; see the notes after them.", "structure": {"cell": {"a": 4.604, "b": 11.074, "c": 4.125}, "sites": [["In", "4g", 0.114, 0.1176, 0], ["Se", "4g", 0.016, 0.6497, 0]], "relaxed_in": "r²SCAN+rVV10", "starting_structure": "a calculated one from the Alexandria database"}, "values": {"electronic_permittivity": 10.3, "refractive_index": 3.2, "principal_refractive_indices": [2.975, 3.045, 3.559], "birefringence": 0.584, "reflectance_below_the_gap": 0.275, "electronic_polarisability_Å3_per_formula_unit": 9.48, "electronic_permittivity_tensor": [[8.85, 0, 0], [0, 12.7, 0], [0, 0, 9.27]], "born_charges_e": [{"site": "In", "mean": 2.81, "tensor": [[2.57, -0.55, 0], [0.35, 2.81, 0], [0, 0, 3.04]]}, {"site": "Se", "mean": -2.81, "tensor": [[-2.57, 0.61, 0], [0.42, -2.81, 0], [0, 0, -3.04]]}]}, "measured": ["Measured on InSe (R3m): electronic permittivity 7.4 (in the basal plane).", "Measured on InSe (layered, R3m): electronic permittivity 7 (along c, reflectivity).", "Measured on InSe (layered, R3m): electronic permittivity 7.34 (in the basal plane, reflectivity)."], "ground_state": {"method": "r²SCAN+rVV10", "program": "dft", "energy_above_hull_meV_per_atom": 16, "magnetic_order": "none"}, "notes_on_the_results": {"notes": ["Those differ slightly, which adds to the error of any difference between the runs, and can by itself fail a check.", "The field's first k-mesh was too coarse, so HSE06's response is from a finer one.", "Where the gap without exact exchange is narrow or closed, as it is here, HSE06's electronic permittivity can be far off.", "The remaining notes are on the crystal's structure and ground state.", "The crystal lies 16 meV per atom above another structure of this formula, one from the Materials Project in space group R3m.", "At its size, the gap in r²SCAN+rVV10 is typically 20 to 40% too narrow, by our tests, and can be under half the real one."]}, "run_times": {"this_property": ["HSE06 single point (8 atoms, 24 k-points): 10 s on 16 vCPUs (AMD EPYC).", "HSE06 DFPT permittivity and Born charges with their ground state (8 atoms, 24 k-points): 9.4 min on 16 vCPUs (AMD EPYC).", "r²SCAN DFPT permittivity and Born charges with their ground state (8 atoms, 24 k-points): 89 s on 4 vCPUs (AMD EPYC).", "r²SCAN DFPT permittivity and Born charges with their ground state (8 atoms, 72 k-points, 360-point k-mesh for the density and further k-points of its own for the field's response): 60 s on 16 vCPUs (AMD EPYC).", "HSE06 DFPT permittivity and Born charges with their ground state (8 atoms, 108 k-points, further k-points of its own for the field's response): 2.4 min on 32 vCPUs (AMD EPYC).", "Together these used 4.2 vCPU-hours."]}}